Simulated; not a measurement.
{"formula": "Pb3VCl8", "space_group": "C222", "property": "band gap", "method": {"name": "HSE06, without phonons or spin–orbit coupling, but for the values that name the coupling", "program": "dft", "known_error": "In our tests on 44 magnetic insulators of 3d metals, HSE06 missed the measured gap, mostly an edge of absorption, by 0.7 eV on average, and was usually too wide."}, "notes": ["The least direct gap is taken within one spin.", "HSE06's band edges were sought on its k-mesh, at points where the ground state's bands lie at or near their edges, and where its own levels pointed to a narrower gap. So a place that symmetry doesn't fix is usually taken from those bands, and is only rough.", "Excitations within a partly filled d shell can absorb light far below this gap.", "That is with the moments along c, and is only an estimate, since a magnet's band edges may be other states in the two methods.", "Coordinates of k are in the reciprocal axes of the conventional cell.", "The remaining notes are on the crystal's structure and ground state.", "r²SCAN+U+rVV10 can choose the wrong magnetic order, or give one to a crystal that really has none."], "caution": "The crystal's structure or ground state is in some doubt; see the notes after the results.", "structure": {"cell": {"a": 7.975, "b": 11.629, "c": 8.115}, "sites": [["Pb", "2a", 0, 0, 0], ["Pb", "4k", 0.25, 0.25, 0.7426], ["V", "2d", 0, 0, 0.5], ["Cl", "4g", 0, 0.2488, 0], ["Cl", "4h", 0, 0.2155, 0.5], ["Cl", "8l", 0.2261, 0.0017, 0.719]], "relaxed_in": "r²SCAN+U+rVV10 (U = 1 eV on V)", "starting_structure": "a calculated one from the Alexandria database"}, "values": {"band_gap_eV": 2.56, "gap_type": "indirect, but nearly direct", "valence_top_at": "near k = (0, 0.52, 0)", "conduction_bottom_at": "zone-boundary point k = (0, 1, 0)", "least_direct_gap_eV": 2.58, "least_direct_gap_at": "zone-boundary point k = (0, 1, 0)", "band_gap_with_spin_orbit_eV": 1.79, "sizes_of_the_largest_moments_within_atomic_spheres_μB": {"V": 2.52}}, "ground_state": {"method": "r²SCAN+U+rVV10", "program": "dft", "energy_above_hull_meV_per_atom": 102, "band_gap_eV": 1.94, "band_gap_with_spin_orbit_eV": 1.17, "magnetic_order": "ferromagnetic", "kind_of_order_is_decided_in_this_method": false}, "notes_on_the_results": {"notes": ["At their nearest, the two edges' k-points lie 0.26 Å⁻¹ apart.", "Both edges belong to the majority spin.", "The gap with spin–orbit coupling is HSE06's, less the 0.77 eV that the coupling takes from the gap in r²SCAN+U+rVV10 on this structure.", "The remaining notes are on the crystal's structure and ground state.", "The magnetic order is undecided, since the lowest states are too close to rank with confidence. The spins lie 7.1 Å or more apart and hardly couple, so they would be paramagnetic at all but the lowest temperatures.", "The gap depends on the order: in r²SCAN+U+rVV10 and on the same k-points, another state, with opposed spins and no net moment, has a gap that is 0.09 eV wider."]}, "run_times": {"this_property": ["HSE06 single point with band energies (12 atoms, 3×3×3 k-mesh, bands at 7 k-points, spin-polarised): 62 s on 16 vCPUs (Intel Xeon)."]}}